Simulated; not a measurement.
{"fragment": "SiH4", "formula": "SiH4", "face": "Cu(111)", "about": "Part of a network of reactions for the thermal atomic layer deposition of Cu on itself. The slab was cut from the crystal at rev-vdW-DF2's lattice (a = 3.608 Å), and is 6.2 Å thick, with its lowest 50% of atoms held. In rev-vdW-DF2's tests of this slab with Cl, CO and an adatom, a finer k-mesh than the energies' moved an energy of adsorption by up to 0.02 eV (1.4%), a wider cell (where the site was the same) by 0.03 eV (2.2%), and more held layers by 0.04 eV (3.0%), where the percentages are of those energies' mean size.", "method": "Plane-wave PAW DFT. rev-vdW-DF2 made the structures and vibrations, from starts that learned potentials proposed, and r²SCAN+rVV10, optB88-vdW and RPBE are single points on those structures. optB88-vdW is close kin to rev-vdW-DF2, so their agreement shows little, and RPBE has no dispersion, so it binds large fragments too weakly. A star marks what is adsorbed. Each fragment is alone in its cell on a clean face, where a film that grows is crowded and rough. Energies are electronic, with no zero-point energy unless they say so. The slab is Cu64, with its lowest 32 atoms held, in a cell of 0.90 nm² by 25 Å, with a dipole correction. Its k-mesh is 2×2 shifted for structures and 4×4 shifted for energies, which are extrapolated from a Gaussian smearing of 0.2 eV. Each energy had a search for lower electronic states. rev-vdW-DF2's also tested for a magnet, and the other methods have spin only where it found one. Free molecules and solids were relaxed in rev-vdW-DF2 too, in cells and meshes of their own, and each method has one cutoff for them and the slab. Atoms count as bonded within 1.22 times the sum of their covalent radii plus 0.1 Å, and hollows of different stacking aren't told apart. Wavenumbers are with the slab held still, so by the reduced mass the stretch of a bond to one of its atoms is too low, by up to about half where that atom is much the lighter.", "search": "The learned potential PET-MAD relaxed 32 starts, which were made by bringing the free molecule down onto the face, and as that could put its centre on the slab, 24 more that were docked. It then tried 16 changes to the lowest. Another learned potential relaxed 96 more starts. DFT relaxed 5 of the proposed structures.", "known_errors": ["Against 9 binding energies of H, O and small molecules on Ru, Rh and Ir, derived from measurements, the mean absolute error was 0.33 eV (29% of the mean size) in rev-vdW-DF2, 0.49 (43%) in r²SCAN+rVV10, 0.33 (29%) in optB88-vdW and 0.29 (25%) in RPBE. In rev-vdW-DF2, all of them were too strong. RPBE's error is mostly that of NH₃ and two alkanes, which it binds too weakly or not at all. In rev-vdW-DF2, 7 differences between them of over 0.2 eV (0.61 on average) were 25% off, and 100% had the right sign. So rev-vdW-DF2 missed our pass mark (0.2 eV and 25%, with differences under 50% off and 85% right in sign). Trends between faces are barely tested. No measured case had a halogen, a precursor or a large ligand, or was on Mo or a compound.", "A random 75 early fragments were searched again, about three times as hard and from another seed. In rev-vdW-DF2 that found a state over 0.1 eV lower (3% of a mean formation energy) in 6 of them, by at most 0.8 eV. The larger ones among them had had about 50 to 65 starts on PET-MAD, where later ones have 112."], "first_starts_that_became_something_else_on_PET-MAD": {"SiH3* + H*": 2}, "adsorption_energy_eV": {"reaction": "SiH4(g) → SiH4*", "rev-vdW-DF2": -0.28, "r²SCAN+rVV10": -0.64, "optB88-vdW": -0.17, "RPBE": 0.36, "range": "1.00 eV, 276% of their mean size (0.47 eV without RPBE)", "signs": "differ, but only by RPBE's"}, "desorption": {"about": "Whole, by detailed balance with an ideal gas, assuming that every collision sticks with no barrier, on 15 sites a nm². It may react sooner. The adsorbate's atoms vibrate harmonically on a rigid slab, with imaginary modes and those under 50 cm⁻¹ raised to that, which understates the entropy of what is loosely bound.", "°C": [200, 300, 400], "rev-vdW-DF2_zero_point_change_on_adsorbing_eV": -0.01, "free_energy_of_adsorption_at_10_Pa_eV": {"rev-vdW-DF2": [0.78, 1.0, 1.22], "r²SCAN+rVV10": [0.42, 0.64, 0.86]}, "log10_rate_constant_per_s": {"rev-vdW-DF2": [12.5, 12.9, 13.2], "r²SCAN+rVV10": [8.6, 9.7, 10.5], "range": [3.9, 3.2, 2.7]}, "unbound_at_this_structure_or_too_weakly_bound_for_a_rate_in": ["optB88-vdW", "RPBE"]}, "in_rev-vdW-DF2": {"bonded": "Si to 2 Cu; H to 1 Cu (×2)", "bonds_to_the_slab_Å": {"Si1–Cu(s)": [2.42, 2.43], "H2–Cu(s)": [1.64], "H4–Cu(s)": [1.64]}, "own_bonds_Å": {"Si1–H2": 1.66, "Si1–H3": 1.49, "Si1–H4": 1.66, "Si1–H5": 1.49}, "bader_charge_e": -0.05, "bader_charges_e": {"Si1": 2.22, "H2": -0.5, "H3": -0.63, "H4": -0.5, "H5": -0.63}, "work_function_eV": {"clean": 5.02, "with_it": 4.72}, "d_band_centre_of_the_bonded_atoms_when_clean_eV": -2.44, "largest_move_of_a_slab_atom_Å": 0.09, "wavenumbers_cm-1": "67 134 171 247 308 554 597 800 872 1180 1206 1344 1371 2135 2144", "poses_and_their_eV_above_it_on_the_structures_mesh": [["Si to 2 Cu; H to 1 Cu (×2)", 0.0], ["Si to 3 Cu; H to 1 Cu (×3)", 0.04], ["no bond to the slab", 0.08]], "structure_Å": "Si1 0.00 0.00 2.13; H2 1.60 0.00 1.69; H3 0.01 -1.21 3.01; H4 -1.60 -0.02 1.69; H5 0.00 1.23 2.97; Cu(s) -1.30 -0.03 0.08; Cu(s) 1.29 -0.03 0.08"}, "run_times": ["a search for a fragment's poses with the learned potential PET-MAD (69 atoms): 213 s on 16 vCPUs (Intel Xeon).", "relaxations with a learned potential, and not DFT (69 atoms): 11 s on one shared H100.", "rev-vdW-DF2 relaxation of a slab, 6 runs (64 to 69 atoms): 33 to 481 s each on 16 vCPUs (AMD EPYC, Intel Xeon).", "rev-vdW-DF2 single point on a slab, with a search for lower electronic states, 4 runs (64 to 69 atoms): 22 to 821 s each on 16 vCPUs (AMD EPYC, Intel Xeon).", "r²SCAN+rVV10 single point on a slab, with a search for lower electronic states, 2 runs (64 to 69 atoms): 210 to 851 s each on 16 vCPUs (AMD EPYC).", "optB88-vdW single point on a slab, with a search for lower electronic states, 2 runs (64 to 69 atoms): 73 to 116 s each on 16 vCPUs (AMD EPYC, Intel Xeon).", "RPBE single point on a slab, with a search for lower electronic states, 2 runs (64 to 69 atoms): 50 to 63 s each on 16 vCPUs (AMD EPYC).", "rev-vdW-DF2 force constants of an adsorbate by finite differences in the DFT code (69 atoms): 989 s on 16 vCPUs (Intel Xeon)."]}